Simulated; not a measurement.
{"formula": "MgCu5", "space_group": "R32", "property": "optical response and colour of a metal", "method": {"name": "r²SCAN", "program": "dft", "known_error": "In our tests on 21 metals, its reflectance near 633 nm missed the measured one by 4 percentage points in the median, but by 19 to 28 in copper, TiN and AuAl₂, and in an earlier test by 38 in VN."}, "notes": ["The spectrum is that of independent particles, without local fields or spin–orbit coupling. The free electrons' damping isn't calculated, but taken as 0.1 eV. The transitions between bands are smeared by 0.1 eV, and their lifetimes, which would smooth peaks and dips, are left out.", "A reflectance is a flat surface's at normal incidence, and the colour is that of its mirror reflection in daylight. They and ε are means over polarisations. The film is free-standing and has that mean ε, and the sunlight is AM1.5G. The sphere is far smaller than the wavelength, and a value for a range is a mean over photon energy.", "r²SCAN puts the filled d bands of Cu too high, so any transitions from them begin too low, in a true metal by some tenths of an eV.", "The lowest plasmon is taken as the first energy at which ε₁ rises through zero with an ε₂ under 2, or under 5 if that zero is sharp. The strongest peak of energy loss can lie far higher. Over 8 eV ε₁ often grazes zero, so the plasmon can be many eV wide, and another zero could have counted. Its energy hasn't been tested against measurement."], "structure": {"cell": {"a": 4.505, "c": 12.682}, "sites": [["Mg", "3a", 0, 0, 0], ["Cu", "6c", 0, 0, 0.3301], ["Cu", "9e", 0.3226, 0, 0.5]], "relaxed_in": "r²SCAN", "starting_structure": "a calculated one from the Materials Project"}, "values": {"unscreened_plasma_energy_of_free_electrons_eV": 7.62, "least_unscreened_plasma_energy_over_polarisations_eV": 7.39, "polarisation_of_plasmon_and_onset": "none, as they are those of the mean ε", "lowest_plasmon_eV": 12.57, "interband_onset_eV": null, "reflectance_percent": {"450 nm": 63, "550 nm": 69, "633 nm": 79, "650 nm": 81}, "permittivity_at_633_nm": {"ε1": -15, "ε2": 9.1}, "interband_ε2": {"0.5 eV": 67, "0.75 eV": 22, "1 eV": 14, "1.25 eV": 18, "1.5 eV": 16, "2 eV": 8.4, "3 eV": 6.5, "5 eV": 6.0}, "plasmonic_quality_−ε1/ε2_at_633_nm": 1.6, "colour_CIELAB": {"L*": 87, "a*": 3, "b*": 6, "C*": 7}, "sunlight_absorbed_by_an_opaque_piece_percent": 21, "daylight_through_a_10_nm_film_percent": 35, "width_of_hyperbolic_range_eV": 0.0, "absorption_of_a_small_sphere_in_water_um2_per_um3": {"400 to 700 nm": 23, "700 to 1350 nm": 2.2}, "mean_interband_ε2_from_800_to_2500_nm": 23}, "ground_state": {"method": "r²SCAN", "program": "dft", "energy_above_hull_meV_per_atom": 63, "magnetic_order": "none"}, "notes_on_the_results": {"notes": ["The free electrons' plasma energy is 7.62 eV (7.4 across c and 8.1 along c). With the transitions between bands, the lowest plasmon lies at 12.57 eV, where the mean ε₁ rises through zero and ε₂, with the free electrons' part, is 1.2.", "Up to 8 eV, the mean ε₂ of the transitions between bands has local peaks of 19 at 1.4 eV and 6.8 at 4.7 eV. It is already over 1 at 0.3 eV, the lowest energy that is looked at, so no onset is given. A clear window, in which it stays under 1 just above the plasmon, is looked for only where the plasmon lies under 5 eV.", "The absorption of a small sphere of it in water has no strong, clear peak between 0.5 and 5 eV, but rises to 87 μm² per μm³ by 5 eV. The sphere's plasmon needs ε₁ near −3.5 and a small ε₂.", "The remaining notes are on the crystal's structure and ground state.", "Another structure of this formula, one built by analogy with a form of MgAu₅, in space group P-62m, lies 11 meV per atom below the crystal."]}, "run_times": {"this_property": ["r²SCAN single point with independent-particle optics (6 atoms, 800 k-points, 79 bands, k·p interpolation between the k-points): 81 s on 4 vCPUs (Intel Xeon)."]}}